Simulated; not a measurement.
{"formula": "AgGaCl5", "space_group": "C2/c", "property": "effective masses", "method": {"name": "r²SCAN+rVV10 without spin–orbit coupling or phonons, as the bare bands' conductivity masses, averaged over each edge's carriers at 300 K", "program": "The DFT code and BoltzTraP2 26.3.1", "known_error": "We have no test on magnets or on bands as narrow as its holes', whose masses depend strongly on the functional, and whose real carriers often hop as small polarons."}, "notes": ["A carrier's mass is the harmonic mean over directions.", "The distance to the next band is the least at one k-point, among the states within 0.1 eV of the edge.", "The moments are held in their order, which a real crystal may have lost at 300 K. Another order, even of nearly the same energy, can halve or double a heavy mass.", "Values are capped at 50 mₑ. A heavier mass is only rough, and the interpolation's noise can make it far too light.", "The remaining notes are on the crystal's structure and ground state.", "r²SCAN+rVV10 can choose the wrong magnetic order, or give one to a crystal that really has none."], "caution": "Some of these results are doubtful; see the notes after them.", "structure": {"cell": {"a": 9.111, "b": 10.122, "c": 8.675, "beta": 111.23}, "sites": [["Ag", "4a", 0, 0, 0], ["Ga", "4e", 0, 0.3286, 0.25], ["Cl", "4e", 0, 0.8942, 0.25], ["Cl", "8f", 0.1415, 0.2025, 0.1466], ["Cl", "8f", 0.1669, 0.4391, 0.4493]], "relaxed_in": "r²SCAN+rVV10", "starting_structure": "a calculated one from the Alexandria database"}, "values": {"electron_mass_mₑ": 2.6, "electron_masses_by_direction_mₑ": {"along c": 0.87, "along b": "over 50", "normal to the bc plane": "over 50"}, "electron_density_of_states_mass_mₑ": 7.9, "effective_density_of_conduction_states_at_300_K_per_cm3": 5.6e+20, "distance_to_the_next_conduction_band_of_its_spin_eV": 0.0, "hole_mass_mₑ": 9.2, "hole_masses_by_direction_mₑ": {"at 3° from c": 4.1, "along b": 21, "at 3° from the normal to the bc plane": 31}, "hole_density_of_states_mass_mₑ": 13, "effective_density_of_valence_states_at_300_K_per_cm3": 1.1e+21, "distance_to_the_next_valence_band_of_its_spin_eV": 0.0}, "ground_state": {"method": "r²SCAN+rVV10", "program": "dft", "energy_above_hull_meV_per_atom": 13, "magnetic_order": "antiferromagnetic"}, "notes_on_the_results": {"notes": ["Electrons: 0.87 mₑ along c, 79 along b and 120 normal to the bc plane, with a harmonic mean of 2.58. Their density-of-states mass, with all bands and valleys, is 7.93 mₑ. At the edge's own wavevector, the next band of its spin lies 0.01 eV higher. Among the states within 0.1 eV of the edge, that vertical distance falls to zero.", "The gap of these bands, 0.50 eV, is well under HSE06's, 1.50, so their edges may be other states than the real ones, or have other shapes.", "The magnetic cell is twice as large as the crystal's primitive cell. That folds the bands, so the next band can be the same one, brought from another wavevector.", "A check of the slopes at some points suggests that the interpolation makes the holes about 7% too light.", "The remaining notes are on the crystal's structure and ground state.", "In r²SCAN+rVV10, a gap as narrow as this crystal's is often half the real one, or less."]}, "run_times": {"this_property": ["r²SCAN+rVV10 single point with band energies, 9 runs (28 atoms, 60 k-points, spin-polarised): from 25 s (bands at 26 k-points) to 7.5 min (bands at 256 k-points) on 16 vCPUs, summing to 25 min.", "BoltzTraP2, band interpolation and Boltzmann transport (28 atoms, 12 bands, 517 irreducible k-points): 15 s on 4 vCPUs (AMD EPYC).", "Together these used 6.8 vCPU-hours."]}}